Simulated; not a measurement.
{"case": "Al in place of Ge or Si at the interface of Ge on Si(110)", "method": "The results below are calculated by density functional theory, and not measured. Each follows the name of its functional. The learned potential PET-MAD relaxed 184 starting structures. From its lowest and displacements of the best, r²SCAN in our DFT code (PAW, 500 eV, Gaussian smearing of 0.1 eV) relaxed 20 to 0.02 eV/Å on a shifted 3×3 k-mesh, and gave the listed sites' values on 9×6. The cell keeps the clean superlattice's size. HSE06, also in our DFT code, ran on the whole cell at r²SCAN's structures. Its value is its difference from r²SCAN on 3×3, added to r²SCAN's. Taking that on 2×2 instead moves the energies and shifts that are given by up to 0.04 eV. Band edges are the bulk crystal's in the same functional, placed in the cell by the potential at its atoms. For the lower density, only each region's lowest site, and any undistorted rival of a distorted one, were relaxed again by r²SCAN in a wider cell, with spin where they had it and values on 4×4. The meshes leave a change of under about 0.03 eV between the densities unresolved. A site has spin only where a moment is given. Nothing has spin–orbit coupling.", "check_against_measurements": "Eight partition energies, of B, P and As between Si or Ge and SiGe and of Be and Zn at junctions on GaAs and InP, were compared with values worked out from measured concentrations, after scaling to the measured alloy where that differed. r²SCAN had the preferred side right in all eight and missed them by 0.05 eV (root mean square), and HSE06 by 0.07 eV, against 0.12 eV for guessing no preference. Arsenic was tested only against Ge, and the values on Si are means over two ordered alloys, of which that with 25% Ge gave P no preference. No measurement tested the segregation energies to the interface itself, the shifts, the offsets, any interstitial, any other dopant or host, or any other sort of junction.", "numerical_checks": "In 13 cases at such junctions, r²SCAN single points in VASP came within 0.02 eV of our DFT code's for one segregation energy each and any shift, and a finer k-mesh moved those by up to 0.02 eV. A longer search found no lower site for that energy. In eight more, with Li, Na, Cu, Br, Tl, Pb, Sc and Cd, r²SCAN in VASP came within 0.03 eV.", "limits": "This is one ordered interface at 0 K, with one dopant atom in each cell. It has no steps, dislocations, vacancies, clusters or second phases, which can dominate a real sample, and nothing tests whether so much of the dopant would dissolve.", "interface": "Calculated figures here are r²SCAN's, unless another method is named. The cell is a coherent (110) superlattice of 27 Å of Si and 29 Å of Ge, in the diamond structure, at r²SCAN's lattice constant of Si (a = 5.444 Å). The Ge is compressed by 4.1% in the plane. In r²SCAN the clean cell has a gap of only 0.04 eV on a k-mesh through Γ, so a small shift of the bands can move charge between the layers. The strained Ge's own valence and conduction bands overlap slightly in r²SCAN. The atoms and the period were relaxed in r²SCAN from the ideal lattice's sites. No intermixed or stepped interface was tried, and there are no dislocations.", "definitions": "The segregation energy is that of the cell with Al on the lowest site found at the interface, less that with it on the lowest found in one side's interior, both in place of Ge or Si. It is negative where the dopant prefers the interface, which reaches from about 5.0 Å under the boundary to 4.1 Å over it. The boundary is the height at which Si, below, meets Ge. The energies in sites count from that lowest site at the interface. Every cell is neutral and has one dopant, so in an interior too the dopants form a sheet. Its carriers can pass to the other side, 1 to 2 nm away, so that reference isn't a bulk crystal's at a set Fermi level. The shift is the rise that the dopant gives to the bands of Ge against those of Si, from the electrostatic potential at each side's deep atoms, followed along its slope to the boundary. Only one of the cell's two interfaces is doped. An offset is the edge of Ge less that of Si. Al was also tried as an interstitial, with DFT only where the potential put that near the lowest. Sites that replace different atoms are compared at the chemical potentials that the crystals Si and Ge set.", "dopant_density_in_1e14_per_cm2": 1.59, "segregation_energy_eV": {"from the interior of Si": {"r2SCAN": -0.58, "HSE06": -0.59}, "from the interior of Ge": {"r2SCAN": 0.06, "HSE06": 0.07}}, "band_offset_shift_eV": {"r2SCAN": null, "HSE06": null}, "lowest_site_at_the_interface": {"relaxed_in": "r2SCAN", "place": "the second atomic layer of Ge", "sort": "in place of Ge", "height_over_the_boundary_A": 3.0, "neighbours": "4 Ge at 2.41 to 2.43 Å", "replaces_atom": 91}, "partition_energy_eV": {"inside Ge less inside Si": {"r2SCAN": -0.65, "HSE06": -0.66}}, "band_offsets_eV": {"r2SCAN": {"clean": {"valence": 0.85, "conduction": 0.02}}, "HSE06": {"clean": {"valence": 0.9, "conduction": -0.02}}}, "at_a_lower_density_in_r2SCAN": {"dopant_density_in_1e14_per_cm2": 0.8, "segregation_energy_eV": {"from the interior of Si": -0.53, "from the interior of Ge": 0.04}, "band_offset_shift_eV": null, "neighbours_at_the_interface": "4 Ge at 2.39 to 2.43 Å"}, "sites": [{"relaxed_in": "r2SCAN", "place": "the interior of Si", "sort": "in place of Si", "height_over_the_boundary_A": -14.4, "neighbours": "4 Si at 2.42 to 2.44 Å", "replaces_atom": 37, "counts_as_the_interface": false, "energy_eV": {"r2SCAN": 0.58, "HSE06": 0.59}}, {"relaxed_in": "r2SCAN", "place": "the fifth atomic layer of Si", "sort": "in place of Si", "height_over_the_boundary_A": -8.7, "neighbours": "4 Si at 2.42 to 2.44 Å", "replaces_atom": 55, "counts_as_the_interface": false, "energy_eV": {"r2SCAN": 0.56}}, {"relaxed_in": "r2SCAN", "place": "the third atomic layer of Si", "sort": "in place of Si", "height_over_the_boundary_A": -4.8, "neighbours": "4 Si at 2.42 to 2.43 Å", "replaces_atom": 67, "counts_as_the_interface": true, "energy_eV": {"r2SCAN": 0.5}, "band_offset_shift_eV": {"r2SCAN": null}}, {"relaxed_in": "r2SCAN", "place": "the second atomic layer of Si", "sort": "in place of Si", "height_over_the_boundary_A": -2.9, "neighbours": "4 Si at 2.42 Å", "replaces_atom": 73, "counts_as_the_interface": true, "energy_eV": {"r2SCAN": 0.46}, "band_offset_shift_eV": {"r2SCAN": null}}, {"relaxed_in": "r2SCAN", "place": "the first atomic layer of Si", "sort": "in place of Si", "height_over_the_boundary_A": -1.0, "neighbours": "3 Si at 2.41 to 2.42 Å and 1 Ge at 2.44 Å", "replaces_atom": 79, "counts_as_the_interface": true, "energy_eV": {"r2SCAN": 0.32}, "band_offset_shift_eV": {"r2SCAN": null}}, {"relaxed_in": "r2SCAN", "place": "the first atomic layer of Ge", "sort": "in place of Ge", "height_over_the_boundary_A": 1.0, "neighbours": "1 Si at 2.41 Å and 3 Ge at 2.42 to 2.43 Å", "replaces_atom": 85, "counts_as_the_interface": true, "energy_eV": {"r2SCAN": 0.12, "HSE06": 0.11}, "band_offset_shift_eV": {"r2SCAN": null, "HSE06": null}}, {"relaxed_in": "r2SCAN", "place": "the second atomic layer of Ge", "sort": "in place of Ge", "height_over_the_boundary_A": 3.0, "neighbours": "4 Ge at 2.41 to 2.43 Å", "replaces_atom": 91, "counts_as_the_interface": true, "energy_eV": {"r2SCAN": 0.0, "HSE06": 0.0}, "band_offset_shift_eV": {"r2SCAN": null, "HSE06": null}}, {"relaxed_in": "r2SCAN", "place": "the interior of Ge", "sort": "in place of Ge", "height_over_the_boundary_A": 13.3, "neighbours": "4 Ge at 2.40 to 2.43 Å", "replaces_atom": 121, "counts_as_the_interface": false, "energy_eV": {"r2SCAN": -0.06, "HSE06": -0.07}}], "change_in_an_electrons_potential_energy": {"about": "In r²SCAN, with the dopant on that lowest site: the median over the other atoms in slices of 4 Å, against the deep atoms of Si.", "height_over_the_boundary_A": [-25, -21, -17, -13, -10, -6, -2, 2, 6, 10, 14, 18, 23, 27], "eV": [-0.14, -0.1, -0.05, 0.0, 0.05, 0.12, 0.18, 0.19, 0.08, -0.08, -0.15, -0.19, -0.2, -0.18]}, "why_null": ["For r²SCAN's shift, HSE06's shift, the lower density's shift and a shift in sites: the doped cell has a partly filled band or bent bands, so that the shift depends on where it's read."], "structures": {"about": "Cartesian positions in Å, both relaxed in r²SCAN. The doped one has the lowest site at the interface, and began from PET-MAD's relaxed structure. Atoms count from 1.", "cell": [[6.668, 0.0, 0.0], [0.0, 9.4299, 0.0], [0.0, 0.0, 55.6069]], "boundary_z": 26.69, "clean": ["Si -0.008 0.008 0.714", "Si 2.214 3.151 0.714", "Si 4.436 6.295 0.714", "Si 4.455 8.639 0.714", "Si 0.010 2.352 0.714", "Si 2.232 5.495 0.714", "Si 1.113 8.643 2.623", "Si 3.336 2.357 2.623", "Si 5.559 5.500 2.623", "Si 3.331 0.003 2.623", "Si 5.554 3.147 2.623", "Si 1.109 6.290 2.623", "Si 4.445 8.645 4.545", "Si -0.001 2.358 4.545", "Si 2.222 5.502 4.545", "Si -0.001 0.001 4.545", "Si 2.222 3.145 4.545", "Si 4.444 6.288 4.545", "Si 3.334 0.001 6.469", "Si 5.557 3.144 6.469", "Si 1.111 6.287 6.470", "Si 1.111 8.645 6.469", "Si 3.333 2.359 6.469", "Si 5.556 5.502 6.469", "Si -0.001 0.000 8.394", "Si 2.222 3.144 8.394", "Si 4.445 6.287 8.394", "Si 4.444 8.645 8.394", "Si -0.001 2.358 8.394", "Si 2.222 5.501 8.394", "Si 1.110 8.644 10.318", "Si 3.333 2.358 10.318", "Si 5.556 5.501 10.318", "Si 3.333 0.000 10.319", "Si 5.556 3.143 10.319", "Si 1.111 6.287 10.319", "Si 4.444 8.644 12.243", "Si -0.001 2.357 12.243", "Si 2.222 5.501 12.243", "Si 0.000 0.000 12.243", "Si 2.223 3.144 12.243", "Si 4.445 6.287 12.243", "Si 3.333 0.000 14.168", "Si 5.556 3.143 14.168", "Si 1.110 6.286 14.168", "Si 1.110 8.644 14.168", "Si 3.332 2.357 14.168", "Si 5.555 5.501 14.168", "Si -0.001 0.000 16.092", "Si 2.222 3.143 16.092", "Si 4.445 6.287 16.092", "Si 4.444 8.644 16.092", "Si -0.001 2.357 16.092", "Si 2.222 5.501 16.092", "Si 1.110 8.644 18.017", "Si 3.333 2.357 18.017", "Si 5.555 5.500 18.017", "Si 3.333 0.000 18.017", "Si 5.556 3.143 18.016", "Si 1.111 6.286 18.017", "Si 4.444 8.644 19.941", "Si -0.001 2.357 19.941", "Si 2.221 5.500 19.941", "Si -0.001 -0.001 19.941", "Si 2.222 3.143 19.941", "Si 4.444 6.286 19.941", "Si 3.334 0.000 21.865", "Si 5.556 3.143 21.866", "Si 1.110 6.287 21.866", "Si 1.111 8.644 21.865", "Si 3.334 2.357 21.865", "Si 5.556 5.500 21.865", "Si -0.004 0.001 23.787", "Si 2.219 3.144 23.787", "Si 4.442 6.288 23.787", "Si 4.447 8.641 23.787", "Si 0.001 2.354 23.787", "Si 2.224 5.498 23.788", "Si 1.119 8.637 25.697", "Si 3.342 2.350 25.696", "Si 5.565 5.492 25.696", "Si 3.324 0.006 25.696", "Si 5.546 3.148 25.696", "Si 1.101 6.293 25.696", "Ge 4.414 8.664 27.679", "Ge -0.031 2.378 27.678", "Ge 2.192 5.520 27.678", "Ge 0.029 -0.022 27.678", "Ge 2.251 3.121 27.678", "Ge 4.474 6.265 27.678", "Ge 3.356 -0.017 29.737", "Ge 5.579 3.126 29.737", "Ge 1.133 6.270 29.737", "Ge 1.086 8.660 29.737", "Ge 3.309 2.374 29.737", "Ge 5.531 5.516 29.737", "Ge 0.020 -0.015 31.788", "Ge 2.242 3.128 31.788", "Ge 4.465 6.271 31.787", "Ge 4.422 8.659 31.788", "Ge -0.024 2.372 31.788", "Ge 2.199 5.515 31.788", "Ge 1.089 8.659 33.836", "Ge 3.311 2.373 33.836", "Ge 5.534 5.515 33.836", "Ge 3.354 -0.014 33.837", "Ge 5.576 3.128 33.837", "Ge 1.131 6.272 33.836", "Ge 4.422 8.659 35.885", "Ge -0.023 2.372 35.886", "Ge 2.199 5.515 35.885", "Ge 0.019 -0.015 35.885", "Ge 2.242 3.128 35.885", "Ge 4.465 6.272 35.885", "Ge 3.354 -0.015 37.935", "Ge 5.577 3.128 37.935", "Ge 1.131 6.272 37.934", "Ge 1.089 8.659 37.934", "Ge 3.311 2.372 37.935", "Ge 5.533 5.516 37.934", "Ge 0.020 -0.015 39.984", "Ge 2.243 3.128 39.984", "Ge 4.465 6.272 39.984", "Ge 4.423 8.659 39.984", "Ge -0.023 2.372 39.984", "Ge 2.199 5.515 39.984", "Ge 1.089 8.659 42.033", "Ge 3.311 2.372 42.033", "Ge 5.534 5.515 42.033", "Ge 3.354 -0.015 42.033", "Ge 5.577 3.128 42.033", "Ge 1.131 6.272 42.033", "Ge 4.423 8.659 44.082", "Ge -0.022 2.372 44.082", "Ge 2.200 5.516 44.082", "Ge 0.021 -0.015 44.083", "Ge 2.243 3.128 44.082", "Ge 4.466 6.272 44.082", "Ge 3.355 -0.015 46.131", "Ge 5.578 3.128 46.132", "Ge 1.132 6.272 46.132", "Ge 1.090 8.659 46.132", "Ge 3.312 2.372 46.131", "Ge 5.534 5.515 46.131", "Ge 0.022 -0.014 48.181", "Ge 2.244 3.128 48.180", "Ge 4.466 6.272 48.180", "Ge 4.424 8.659 48.180", "Ge -0.021 2.373 48.180", "Ge 2.201 5.516 48.180", "Ge 1.091 8.659 50.229", "Ge 3.313 2.373 50.229", "Ge 5.535 5.516 50.229", "Ge 3.356 -0.015 50.229", "Ge 5.579 3.128 50.229", "Ge 1.133 6.271 50.229", "Ge 4.422 8.661 52.279", "Ge -0.023 2.374 52.279", "Ge 2.199 5.518 52.279", "Ge 0.024 -0.016 52.279", "Ge 2.247 3.127 52.279", "Ge 4.469 6.270 52.279", "Ge 3.365 -0.020 54.339", "Ge 5.587 3.122 54.339", "Ge 1.142 6.266 54.339", "Ge 1.082 8.665 54.339", "Ge 3.305 2.379 54.339", "Ge 5.527 5.522 54.339"], "doped": ["Si -0.005 0.000 0.715", "Si 2.217 3.143 0.715", "Si 4.440 6.286 0.715", "Si 4.459 8.630 0.715", "Si 0.014 2.343 0.715", "Si 2.237 5.486 0.715", "Si 1.119 8.634 2.621", "Si 3.341 2.348 2.621", "Si 5.564 5.491 2.622", "Si 3.335 -0.005 2.621", "Si 5.558 3.138 2.622", "Si 1.113 6.281 2.621", "Si 4.450 8.636 4.541", "Si 0.005 2.349 4.541", "Si 2.227 5.493 4.541", "Si 0.004 -0.007 4.541", "Si 2.227 3.136 4.541", "Si 4.449 6.280 4.541", "Si 3.338 -0.007 6.463", "Si 5.561 3.136 6.464", "Si 1.116 6.279 6.464", "Si 1.116 8.636 6.464", "Si 3.339 2.350 6.464", "Si 5.561 5.493 6.464", "Si 0.004 -0.007 8.386", "Si 2.227 3.136 8.387", "Si 4.450 6.279 8.387", "Si 4.450 8.636 8.386", "Si 0.005 2.350 8.387", "Si 2.227 5.493 8.387", "Si 1.116 8.636 10.308", "Si 3.339 2.350 10.309", "Si 5.561 5.493 10.309", "Si 3.338 -0.007 10.308", "Si 5.561 3.136 10.309", "Si 1.116 6.279 10.309", "Si 4.450 8.636 12.230", "Si 0.005 2.350 12.232", "Si 2.227 5.493 12.232", "Si 0.004 -0.007 12.231", "Si 2.227 3.136 12.232", "Si 4.450 6.279 12.232", "Si 3.338 -0.008 14.152", "Si 5.561 3.136 14.155", "Si 1.116 6.279 14.155", "Si 1.116 8.636 14.153", "Si 3.339 2.350 14.155", "Si 5.561 5.493 14.155", "Si 0.005 -0.008 16.076", "Si 2.227 3.136 16.078", "Si 4.450 6.279 16.078", "Si 4.450 8.636 16.073", "Si 0.005 2.349 16.078", "Si 2.227 5.493 16.078", "Si 1.117 8.636 17.998", "Si 3.339 2.350 18.001", "Si 5.561 5.492 18.001", "Si 3.339 -0.007 17.993", "Si 5.561 3.135 18.001", "Si 1.116 6.279 18.001", "Si 4.451 8.636 19.913", "Si 0.005 2.349 19.925", "Si 2.227 5.493 19.924", "Si 0.005 -0.008 19.920", "Si 2.227 3.136 19.925", "Si 4.450 6.279 19.924", "Si 3.339 -0.007 21.832", "Si 5.561 3.136 21.849", "Si 1.116 6.279 21.848", "Si 1.118 8.635 21.842", "Si 3.339 2.349 21.849", "Si 5.562 5.492 21.848", "Si 0.001 -0.007 23.761", "Si 2.224 3.137 23.773", "Si 4.447 6.282 23.769", "Si 4.453 8.636 23.746", "Si 0.008 2.344 23.768", "Si 2.231 5.491 23.770", "Si 1.131 8.640 25.669", "Si 3.345 2.339 25.683", "Si 5.575 5.475 25.673", "Si 3.338 -0.009 25.651", "Si 5.551 3.134 25.678", "Si 1.104 6.296 25.674", "Ge 4.389 8.672 27.642", "Ge -0.030 2.363 27.666", "Ge 2.193 5.534 27.660", "Ge 0.013 -0.052 27.649", "Ge 2.257 3.128 27.670", "Ge 4.490 6.269 27.645", "Al 3.372 -0.044 29.728", "Ge 5.571 3.118 29.726", "Ge 1.137 6.284 29.726", "Ge 1.066 8.686 29.725", "Ge 3.291 2.369 29.726", "Ge 5.526 5.523 29.726", "Ge 0.004 -0.048 31.792", "Ge 2.249 3.133 31.772", "Ge 4.483 6.274 31.798", "Ge 4.392 8.669 31.814", "Ge -0.023 2.357 31.778", "Ge 2.201 5.530 31.785", "Ge 1.098 8.668 33.843", "Ge 3.310 2.363 33.829", "Ge 5.541 5.497 33.840", "Ge 3.372 -0.034 33.871", "Ge 5.583 3.107 33.835", "Ge 1.135 6.275 33.839", "Ge 4.428 8.654 35.920", "Ge -0.019 2.363 35.891", "Ge 2.203 5.511 35.888", "Ge 0.028 -0.028 35.898", "Ge 2.249 3.119 35.884", "Ge 4.473 6.262 35.889", "Ge 3.362 -0.024 37.962", "Ge 5.582 3.118 37.941", "Ge 1.138 6.262 37.941", "Ge 1.095 8.653 37.948", "Ge 3.314 2.367 37.939", "Ge 5.538 5.509 37.941", "Ge 0.027 -0.024 39.997", "Ge 2.248 3.120 39.991", "Ge 4.472 6.262 39.992", "Ge 4.429 8.652 40.007", "Ge -0.019 2.365 39.993", "Ge 2.204 5.509 39.993", "Ge 1.095 8.653 42.047", "Ge 3.316 2.366 42.042", "Ge 5.539 5.508 42.042", "Ge 3.360 -0.023 42.052", "Ge 5.583 3.120 42.043", "Ge 1.137 6.264 42.043", "Ge 4.429 8.652 44.098", "Ge -0.018 2.365 44.092", "Ge 2.205 5.509 44.092", "Ge 0.026 -0.023 44.095", "Ge 2.248 3.121 44.091", "Ge 4.471 6.263 44.092", "Ge 3.360 -0.023 46.144", "Ge 5.582 3.120 46.140", "Ge 1.137 6.264 46.140", "Ge 1.094 8.652 46.142", "Ge 3.316 2.365 46.140", "Ge 5.539 5.508 46.140", "Ge 0.026 -0.023 48.190", "Ge 2.248 3.121 48.188", "Ge 4.471 6.264 48.188", "Ge 4.428 8.652 48.191", "Ge -0.017 2.365 48.188", "Ge 2.205 5.508 48.188", "Ge 1.094 8.652 50.237", "Ge 3.317 2.365 50.236", "Ge 5.539 5.508 50.236", "Ge 3.360 -0.023 50.237", "Ge 5.583 3.120 50.236", "Ge 1.137 6.264 50.236", "Ge 4.426 8.653 52.286", "Ge -0.019 2.367 52.284", "Ge 2.204 5.510 52.284", "Ge 0.028 -0.024 52.285", "Ge 2.250 3.119 52.284", "Ge 4.473 6.263 52.284", "Ge 3.368 -0.028 54.342", "Ge 5.590 3.115 54.342", "Ge 1.145 6.258 54.342", "Ge 1.086 8.657 54.342", "Ge 3.309 2.371 54.342", "Ge 5.532 5.514 54.342"]}, "run_times": ["r²SCAN relaxation in our DFT code, 21 runs (168 atoms): 146 to 1,029 s each on 16 vCPUs (AMD EPYC, Intel Xeon).", "search of the dopant's sites with the learned potential PET-MAD (168 atoms): 410 s on 16 vCPUs (AMD EPYC).", "r²SCAN single point in our DFT code, 20 runs (2 to 168 atoms): 4 to 717 s each on 16 vCPUs (AMD EPYC, Intel Xeon).", "r²SCAN single point in our DFT code, 13 runs (168 to 336 atoms): 182 to 785 s each on 32 vCPUs (AMD EPYC).", "HSE06 single point in our DFT code, 5 runs (168 atoms): 139 to 382 s each on 60 vCPUs (AMD EPYC, Intel Xeon).", "HSE06 single point in our DFT code, 2 runs (2 atoms): 7 to 10 s each on 16 vCPUs (AMD EPYC).", "HSE06 single point in our DFT code, 5 runs (168 atoms): 98 to 150 s each on 32 vCPUs (AMD EPYC).", "r²SCAN relaxation in our DFT code, 4 runs (336 atoms): 156 to 327 s each on 32 vCPUs (AMD EPYC).", "r²SCAN band edges of a bulk crystal in our DFT code, 4 runs (2 atoms): 4 to 11 s each on 16 vCPUs (AMD EPYC).", "HSE06 band edges of a bulk crystal in our DFT code, 2 runs (2 atoms): 6 to 9 s each on 16 vCPUs (AMD EPYC)."]}